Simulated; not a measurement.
{"formula": "BaCu3Ga2", "space_group": "C2/m", "property": "electric field gradients and quadrupole couplings", "method": {"name": "r²SCAN", "program": "dft", "known_error": "In our tests on 74 crystals, 83 quadrupole couplings of various elements lay typically 10% from the measured ones, and within 25% four times in five, though small ones can be far off."}, "notes": ["The gradients are for atoms at rest. Vzz is the tensor's principal value of largest size. A coupling is the size of eQVzz/h, for the isotope's tabulated quadrupole moment Q (Stone, IAEA, INDC(NDS)-0833, 2021). A site's number counts its element's sites in the structure's order."], "caution": "Some of these results are doubtful; see the notes after them.", "values": {"sites": {"Ba": {"Vzz_1e21_V_per_m2": -11.5, "asymmetry": 0.16, "isotope": "137Ba", "quadrupole_coupling_size_MHz": 65.6, "highest_NQR_line_MHz": 32.9}, "Cu1": {"Vzz_1e21_V_per_m2": 2.17, "asymmetry": 0.41, "Vzz_axis": "towards a neighbouring Ga", "isotope": "63Cu", "quadrupole_coupling_size_MHz": 11.5, "highest_NQR_line_MHz": 5.93}, "Cu2": {"Vzz_1e21_V_per_m2": 3.36, "asymmetry": 0.59, "Vzz_axis": "at 88° to its shortest bond (to Ga)", "isotope": "63Cu", "quadrupole_coupling_size_MHz": 17.9, "highest_NQR_line_MHz": 9.43}, "Cu3": {"Vzz_1e21_V_per_m2": 2.46, "asymmetry": 0.36, "Vzz_axis": "at 90° to its shortest bond (to Ga)", "isotope": "63Cu", "quadrupole_coupling_size_MHz": 13.1, "highest_NQR_line_MHz": 6.68}, "Ga1": {"Vzz_1e21_V_per_m2": 10.7, "asymmetry": 0.2, "isotope": "69Ga", "quadrupole_coupling_size_MHz": 44.2, "highest_NQR_line_MHz": 22.2}, "Ga2": {"Vzz_1e21_V_per_m2": 5.83, "asymmetry": 0.36, "isotope": "69Ga", "quadrupole_coupling_size_MHz": 24.1, "highest_NQR_line_MHz": 12.3}}}, "structure": {"cell": {"a": 15.927, "b": 4.24, "c": 7.91, "beta": 115.86}, "sites": [["Ba", "4i", 0.1493, 0, 0.0953], ["Cu", "4i", 0.0151, 0, 0.6621], ["Cu", "4i", 0.3003, 0, 0.5344], ["Cu", "4i", 0.4114, 0, 0.3799], ["Ga", "4i", 0.1588, 0, 0.5872], ["Ga", "4i", 0.4714, 0, 0.7531]], "relaxed_in": "r²SCAN", "starting_structure": "a calculated one from the Alexandria database"}, "ground_state": {"method": "r²SCAN", "program": "dft", "energy_above_hull_meV_per_atom": 65, "magnetic_order": "none"}, "notes_on_the_results": {"notes": ["By Löwdin's projections, Cu1's d orbitals hold 9.73 electrons, and dxy + dx²−y² − (dxz + dyz)/2 − dz² is −0.03, with z along the axis of Vzz; Cu2's d orbitals hold 9.72 electrons, and dxy + dx²−y² − (dxz + dyz)/2 − dz² is −0.02, with z along the axis of Vzz; Cu3's d orbitals hold 9.73 electrons, and dxy + dx²−y² − (dxz + dyz)/2 − dz² is −0.05, with z along the axis of Vzz. These counts move charge from anions to cations, so they compare only between sites with like neighbours, and to about 0.03 electron. A positive imbalance makes Vzz more positive, but uneven p orbitals, which aren't counted, often outweigh it.", "At Ba, Ga1 and Ga2, a coarser mesh of k-points may change the gradient by up to a quarter, or by 0.04 × 10²¹ V/m² where it is small.", "The remaining notes are on the crystal's structure and ground state.", "Another structure of this formula, one from Alexandria in space group Cmcm, lies 24 meV per atom below the crystal."]}, "run_times": {"this_property": ["r²SCAN single point with electric field gradients, 2 runs (12 atoms): 30 s (384 k-points) and 95 s (864 k-points) on 16 vCPUs (Intel Xeon).", "r²SCAN single point (12 atoms, 384 k-points): 55 s on 16 vCPUs (Intel Xeon).", "Together these used 48 vCPU-minutes."]}}